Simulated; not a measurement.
{"material": "amorphous SiO₂/largely crystalline HfO₂ with an oxide layer of 75% Sc and 25% Mo", "family": "dipole layers between amorphous silica and largely crystalline hafnia", "design": {"dopant": "Sc", "codopant": "Mo", "share": 25}, "added_cations_1e14_per_cm2": {"Mo": 1.81, "Sc": 5.44}, "method": "Learned potentials made this structure. NEP89 quenched the two films, and PET-MAD relaxed them, and then, with every mass set to 25 u, melted the middle of the stack at 5000 K, held it at 3200 K for 4.5 ps, cooled it to 1400 K in 9 ps and then to 100 K, and relaxed it. r²SCAN at 500 eV (PAW, Γ point, dipole correction) then relaxed it for up to 12 steps, towards 0.12 eV/Å. Atoms tagged 0 stayed where the potentials put them, and those tagged 2 moved as one body. The undoped stacks' and crystalline oxides' values were calculated beforehand in the DFT code, with the same PAW files. A threshold shift is the vacuum step of a blank, which is the same stack with a layer of HfO₂, less this stack's.", "check_against_measurements": "This method missed its check: for six elements, differences between mean shifts were 0.32 V off, where 0.25 was allowed and predicting no change gives 0.44. That supports a large change's direction, and not its size. The other quantities are unchecked. No measured shift was compared for Mo. Measured with Sc alone, in other stacks: −0.05 V for a whole film of its oxide, with fixed charge taken out (Adachi et al., ECS Transactions 11(4), 157, 2007).", "limits": "There is no silicon channel, gate metal or fixed charge, and the layer was put at the interface by hand. The potentials have no explicit long-range electrostatics. PET-MAD's energies favour large dipoles more than r²SCAN's do, so it probably exaggerates differences between layers. The slab's free faces can set its gap. The melt's height is fixed by an assumed volume for each oxide, which the added thickness mostly repeats.", "note": "This is one small glass. Its step scatters from glass to glass by 0.6 to 1.2 V, depending on the layer, so only the mean of many is a prediction. A state's shares are as the DFT code divides it among the atoms, and another division would give other shares.", "zero_of_the_shifts": "The blank only adds HfO₂ to HfO₂, which should shift nothing, yet its vacuum step lies 0.26 ± 0.05 V from that of the stack with no layer, for an unknown cause. So the zero of these shifts is unsure by about that much, and those from the blank were mostly more negative than the measured ones. This layer's mean shift is negative from the blank and positive from the stack with no layer, so the calculation doesn't show which way it moves a threshold.", "threshold_shift_of_all_cells_V": {"mean": -0.052, "standard_error": 0.078, "cells": 125, "mean_from_the_stack_with_no_layer": 0.204}, "r2SCAN": {"vacuum_step_hafnia_less_silica_eV": -0.754, "slab_gap_eV": 3.264, "highest_filled_state_shares": {"O": 0.95, "Si": 0.0, "Hf": 0.05, "Sc": 0.0, "Mo": 0.0}, "lowest_empty_state_shares": {"O": 0.4, "Si": 0.0, "Hf": 0.02, "Sc": 0.07, "Mo": 0.51}, "threshold_shift_V": -0.838, "largest_force_left_eV_per_angstrom": 0.408, "dopants": {"Mo": {"effective_coordination_number": 3.89, "oxygen_bond_angstrom": 1.764, "share_of_its_oxygens_on_Si": 0.0, "share_of_its_oxygens_on_Hf": 0.25}, "Sc": {"effective_coordination_number": 4.95, "oxygen_bond_angstrom": 2.08, "share_of_its_oxygens_on_Si": 0.35, "share_of_its_oxygens_on_Hf": 0.3}}, "Si_O_Si_bridges": 43, "oxygens_on_one_Si": 9, "O_O_bonds": 0}, "structure_from_the_learned_potentials": {"cell_angstrom": [10.5, 10.5, 29.0], "elements": "O O O Si O Si O Si O O O Si Si O Si O Si O O Si O O O Si Si O O O Si Si O Si O Si O Si O Si O Si O O Si O Si O O O O Si O O O O O O O O O O Si O Si O Si O O O O O Si O O O O O Hf O Hf Hf Hf Hf O O O O Hf O O Hf O O Hf O O Hf O O Hf O O O Hf O O O O Hf O Hf Hf O O O Hf O Hf O Hf O Hf O O Hf O O O O O O O O O O Hf Hf O Hf O Hf O O Hf O O O Sc O Mo O O Sc O Mo O Sc O Sc O O O Sc Sc O O O O", "tags": "00010110010111000001011011011100011010101001101101001010110000110101000111112111221121212222221222112111212122122211121211122221211211212212211211111111111111111111111", "positions_angstrom": [[5.747, 2.725, 7.51], [1.735, 3.892, 5.542], [0.318, 4.396, 7.688], [6.368, 2.958, 8.981], [6.294, 5.914, 7.37], [4.326, 3.188, 11.343], [1.35, 3.842, 9.906], [0.259, 4.372, 6.061], [9.318, 0.576, 5.28], [7.557, 8.136, 14.354], [5.131, 6.697, 5.275], [9.733, 9.085, 10.986], [0.462, 4.986, 9.22], [8.946, 9.235, 16.296], [8.843, 1.992, 5.94], [10.344, 5.91, 5.658], [7.461, 5.685, 8.472], [9.013, 8.357, 5.92], [1.593, 8.544, 7.644], [6.423, 9.23, 11.121], [6.5, 4.325, 5.32], [5.581, 8.945, 9.768], [10.13, 9.943, 12.228], [5.953, 2.95, 5.921], [1.501, 8.049, 9.166], [6.577, 7.883, 11.981], [3.918, 0.04, 8.507], [9.668, 5.131, 10.26], [8.659, 6.171, 11.012], [4.212, 8.95, 8.886], [9.634, 3.344, 5.45], [9.035, 6.769, 6.122], [1.346, 0.962, 8.312], [1.959, 3.22, 11.27], [5.306, 2.986, 12.589], [6.416, 5.857, 5.741], [0.39, 9.003, 9.868], [2.049, 9.017, 6.162], [7.078, 1.601, 9.554], [10.226, 0.905, 8.343], [7.415, 6.352, 9.952], [4.352, 7.884, 7.613], [3.193, 3.701, 6.27], [1.136, 6.472, 9.209], [7.038, 7.016, 13.299], [0.735, 9.336, 5.304], [2.974, 8.364, 9.784], [6.014, 5.982, 13.911], [9.304, 1.963, 7.509], [8.214, 0.993, 10.51], [8.743, 6.346, 7.695], [9.842, 10.011, 7.616], [3.151, 4.304, 11.743], [4.4, 3.028, 5.357], [8.089, 9.748, 10.55], [3.531, 5.275, 6.751], [5.227, 3.454, 10.003], [3.14, 2.078, 10.972], [7.236, 1.981, 5.605], [2.794, 10.474, 6.269], [9.833, 9.723, 6.016], [7.792, 6.409, 5.167], [7.586, 9.425, 15.426], [8.342, 1.617, 11.973], [3.943, 6.858, 6.377], [9.706, 1.056, 9.863], [7.516, 4.09, 8.79], [9.393, 7.566, 11.238], [2.828, 7.73, 5.564], [3.059, 2.506, 7.392], [2.815, 0.906, 7.622], [6.031, 0.02, 11.939], [0.605, 5.159, 14.207], [3.957, 5.251, 18.095], [9.662, 5.439, 19.326], [7.544, 4.453, 18.683], [0.491, 5.58, 23.403], [6.019, 4.043, 16.351], [9.389, 3.829, 18.034], [0.555, 1.497, 19.746], [2.242, 8.244, 22.298], [7.49, 5.58, 23.403], [0.787, 2.706, 12.237], [7.46, 7.614, 18.217], [7.492, 6.833, 21.819], [5.65, 0.198, 19.901], [9.24, 8.244, 22.301], [3.812, 2.702, 18.128], [7.489, 4.109, 22.015], [5.738, 2.993, 22.305], [0.49, 9.359, 22.015], [9.239, 4.432, 23.83], [7.492, 0.328, 23.409], [7.488, 1.582, 21.827], [10.407, 10.338, 19.01], [0.491, 0.327, 23.409], [5.745, 9.681, 23.83], [2.24, 4.43, 23.833], [2.328, 4.056, 18.5], [10.234, 2.113, 14.945], [7.493, 9.361, 22.012], [3.946, 8.077, 18.223], [7.591, 6.328, 19.7], [5.698, 2.775, 20.126], [5.735, 1.625, 23.782], [5.707, 7.99, 20.156], [2.239, 6.873, 23.771], [0.549, 6.801, 19.758], [5.74, 6.876, 23.773], [3.989, 5.58, 23.401], [5.584, 4.023, 18.321], [3.987, 4.107, 22.013], [9.238, 9.679, 23.833], [9.242, 1.623, 23.782], [2.265, 9.286, 18.43], [7.728, 0.372, 14.648], [5.83, 9.203, 18.451], [2.238, 1.62, 23.784], [9.199, 8.933, 18.217], [5.738, 4.435, 23.827], [4.052, 1.345, 19.71], [2.154, 5.531, 19.838], [2.275, 2.799, 20.203], [2.238, 2.99, 22.308], [0.49, 6.832, 21.818], [3.991, 6.833, 21.818], [2.243, 9.678, 23.828], [8.941, 4.271, 16.174], [9.243, 6.874, 23.775], [7.724, 10.147, 18.852], [2.309, 0.272, 19.797], [0.49, 1.58, 21.826], [2.256, 8.084, 20.175], [5.704, 5.515, 19.836], [9.238, 2.992, 22.307], [4.031, 6.67, 19.669], [3.987, 1.581, 21.826], [5.743, 8.244, 22.299], [9.236, 2.518, 20.134], [3.993, 0.328, 23.408], [3.995, 9.36, 22.015], [8.542, 2.046, 17.734], [7.375, 1.515, 19.457], [0.49, 4.107, 22.016], [0.627, 7.953, 18.114], [7.581, 3.209, 14.117], [9.251, 4.243, 14.304], [2.186, 7.234, 15.347], [1.219, 1.151, 15.524], [2.655, 2.126, 15.739], [6.136, 1.887, 17.765], [10.196, 1.239, 12.958], [6.284, 9.508, 16.43], [1.941, 5.563, 15.34], [4.019, 0.013, 17.923], [7.384, 2.398, 16.054], [9.251, 7.871, 20.162], [4.528, 1.43, 16.576], [1.301, 5.046, 17.0], [3.454, 4.747, 14.904], [8.204, 5.896, 12.592], [6.599, 1.451, 13.275], [5.45, 4.178, 14.429], [1.368, 10.41, 16.791], [5.537, 1.848, 14.983], [1.416, 0.323, 14.028], [0.7, 2.772, 18.144]]}, "structure_after_r2SCAN": {"cell_angstrom": [10.5, 10.5, 29.0], "elements": "O O O Si O Si O Si O O O Si Si O Si O Si O O Si O O O Si Si O O O Si Si O Si O Si O Si O Si O Si O O Si O Si O O O O Si O O O O O O O O O O Si O Si O Si O O O O O Si O O O O O Hf O Hf Hf Hf Hf O O O O Hf O O Hf O O Hf O O Hf O O Hf O O O Hf O O O O Hf O Hf Hf O O O Hf O Hf O Hf O Hf O O Hf O O O O O O O O O O Hf Hf O Hf O Hf O O Hf O O O Sc O Mo O O Sc O Mo O Sc O Sc O O O Sc Sc O O O O", "tags": "00010110010111000001011011011100011010101001101101001010110000110101000111112111221121212222221222112111212122122211121211122221211211212212211211111111111111111111111", "positions_angstrom": [[5.747, 2.725, 7.51], [1.735, 3.892, 5.542], [0.318, 4.396, 7.688], [6.352, 2.957, 8.984], [6.294, 5.914, 7.37], [4.27, 3.221, 11.37], [1.305, 3.837, 9.996], [0.259, 4.372, 6.061], [9.318, 0.576, 5.28], [7.781, 8.112, 14.268], [5.131, 6.697, 5.275], [9.748, 9.108, 10.948], [0.473, 4.976, 9.225], [9.313, 9.312, 16.043], [8.843, 1.992, 5.94], [10.344, 5.91, 5.658], [7.461, 5.685, 8.472], [9.013, 8.357, 5.92], [1.593, 8.544, 7.644], [6.471, 9.256, 11.07], [6.5, 4.325, 5.32], [5.596, 8.945, 9.744], [10.068, 9.954, 12.211], [5.953, 2.95, 5.921], [1.518, 8.043, 9.168], [6.655, 7.936, 11.95], [3.918, 0.04, 8.507], [9.648, 5.144, 10.206], [8.661, 6.194, 10.952], [4.219, 8.949, 8.883], [9.634, 3.344, 5.45], [9.035, 6.769, 6.122], [1.346, 0.962, 8.312], [1.872, 3.31, 11.434], [5.366, 3.075, 12.54], [6.416, 5.857, 5.741], [0.436, 9.026, 9.866], [2.049, 9.017, 6.162], [7.081, 1.584, 9.481], [10.226, 0.905, 8.343], [7.384, 6.364, 9.936], [4.352, 7.884, 7.613], [3.193, 3.701, 6.27], [1.16, 6.46, 9.208], [7.148, 7.039, 13.239], [0.735, 9.336, 5.304], [2.993, 8.352, 9.781], [6.053, 6.049, 13.794], [9.304, 1.963, 7.509], [8.228, 0.968, 10.412], [8.743, 6.346, 7.695], [9.842, 10.011, 7.616], [3.137, 4.38, 11.77], [4.4, 3.028, 5.357], [8.104, 9.74, 10.446], [3.531, 5.275, 6.751], [5.153, 3.384, 9.983], [3.029, 2.12, 11.176], [7.236, 1.981, 5.605], [2.794, 10.474, 6.269], [9.833, 9.723, 6.016], [7.792, 6.409, 5.167], [7.951, 9.492, 15.19], [8.404, 1.631, 11.827], [3.943, 6.858, 6.377], [9.739, 1.032, 9.844], [7.516, 4.09, 8.79], [9.403, 7.584, 11.136], [2.828, 7.73, 5.564], [3.059, 2.506, 7.392], [2.815, 0.906, 7.622], [6.104, 0.08, 11.849], [0.956, 5.523, 14.112], [4.399, 5.253, 17.861], [10.11, 5.479, 19.108], [8.022, 4.546, 18.368], [0.972, 5.595, 23.148], [6.511, 4.229, 16.114], [9.904, 3.921, 17.742], [0.998, 1.517, 19.496], [2.723, 8.26, 22.043], [7.97, 5.596, 23.148], [0.655, 2.986, 12.478], [7.906, 7.674, 17.954], [7.972, 6.848, 21.564], [6.129, 0.244, 19.681], [9.721, 8.259, 22.046], [4.26, 2.683, 17.817], [7.969, 4.124, 21.76], [6.218, 3.008, 22.05], [0.97, 9.374, 21.76], [9.719, 4.448, 23.575], [7.972, 0.344, 23.154], [7.969, 1.598, 21.572], [10.717, 10.431, 18.806], [0.971, 0.343, 23.154], [6.226, 9.696, 23.575], [2.721, 4.446, 23.577], [2.791, 4.045, 18.284], [10.683, 2.03, 15.032], [7.974, 9.377, 21.756], [4.435, 8.045, 17.954], [8.065, 6.372, 19.437], [6.169, 2.812, 19.862], [6.216, 1.64, 23.526], [6.176, 8.018, 19.908], [2.719, 6.888, 23.515], [1.015, 6.817, 19.507], [6.221, 6.891, 23.517], [4.47, 5.596, 23.146], [6.059, 4.069, 18.082], [4.467, 4.123, 21.757], [9.719, 9.695, 23.578], [9.722, 1.638, 23.526], [2.78, 9.259, 18.174], [8.182, 0.346, 14.257], [6.298, 9.25, 18.253], [2.718, 1.636, 23.528], [9.649, 8.986, 17.971], [6.218, 4.45, 23.572], [4.503, 1.368, 19.463], [2.615, 5.543, 19.606], [2.786, 2.817, 19.947], [2.719, 3.006, 22.052], [0.97, 6.847, 21.562], [4.471, 6.848, 21.562], [2.723, 9.694, 23.573], [9.416, 4.295, 15.863], [9.723, 6.889, 23.52], [8.148, 10.209, 18.538], [2.742, 0.292, 19.494], [0.971, 1.596, 21.57], [2.746, 8.092, 19.912], [6.18, 5.546, 19.586], [9.719, 3.008, 22.051], [4.494, 6.672, 19.423], [4.468, 1.597, 21.57], [6.224, 8.26, 22.043], [9.706, 2.572, 19.895], [4.473, 0.343, 23.153], [4.475, 9.376, 21.759], [9.007, 2.171, 17.498], [7.864, 1.569, 19.209], [0.971, 4.123, 21.76], [1.07, 8.019, 17.892], [8.245, 3.057, 13.825], [9.838, 4.197, 13.964], [2.637, 7.396, 15.38], [1.679, 1.01, 15.258], [3.236, 1.837, 15.291], [6.614, 1.979, 17.509], [9.957, 1.137, 13.178], [6.643, 9.758, 16.157], [2.226, 5.762, 15.33], [4.523, -0.017, 17.759], [7.873, 2.65, 15.839], [9.711, 7.906, 19.892], [5.065, 1.31, 16.358], [1.55, 5.18, 16.956], [3.64, 4.756, 14.931], [8.27, 5.915, 12.526], [6.778, 1.578, 13.079], [5.538, 4.256, 14.38], [1.838, 10.327, 16.584], [6.029, 2.074, 14.839], [1.516, 0.19, 13.76], [1.176, 2.8, 17.91]]}, "run_times": ["melt and quench of 2 cells with the learned potential PET-MAD, 64 runs (167 atoms): 2,486 to 5,265 s each on 4 vCPUs (AMD EPYC, Intel Xeon).", "r²SCAN relaxation, 127 runs (167 atoms): 100 to 968 s each on 16 vCPUs (AMD EPYC, Intel Xeon).", "HSE06 single point, 4 runs (167 atoms): 435 to 449 s each on 16 vCPUs (AMD EPYC)."]}